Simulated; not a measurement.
{"formula": "LaPdHg", "space_group": "P-62m", "property": "optical response and colour of a metal", "method": {"name": "r²SCAN", "program": "dft", "known_error": "In our tests on 21 metals, its reflectance near 633 nm missed the measured one by 4 percentage points in the median, but by 19 to 28 in copper, TiN and AuAl₂, and in an earlier test by 38 in VN."}, "notes": ["The spectrum is that of independent particles, without local fields or spin–orbit coupling. The free electrons' damping isn't calculated, but taken as 0.1 eV. The transitions between bands are smeared by 0.1 eV, and their lifetimes, which would smooth peaks and dips, are left out.", "A reflectance is a flat surface's at normal incidence, and the colour is that of its mirror reflection in daylight. They and ε are means over polarisations. The film is free-standing and has that mean ε, and the sunlight is AM1.5G. The sphere is far smaller than the wavelength, and a value for a range is a mean over photon energy. The dip is the lowest clear local minimum from 390 to 750 nm, and its place is only rough.", "r²SCAN misplaces the f levels of La, so the transitions from or to them are unreliable.", "The lowest plasmon is taken as the first energy at which ε₁ rises through zero with an ε₂ under 2, or under 5 if that zero is sharp. The strongest peak of energy loss can lie far higher. Over 8 eV ε₁ often grazes zero, so the plasmon can be many eV wide, and another zero could have counted. Its energy hasn't been tested against measurement."], "caution": "The crystal's structure or ground state is in some doubt; see the notes after the results.", "structure": {"cell": {"a": 7.821, "c": 4.04}, "sites": [["La", "3f", 0.4013, 0, 0], ["Pd", "1a", 0, 0, 0], ["Pd", "2d", "1/3", "2/3", 0.5], ["Hg", "3g", 0.7413, 0, 0.5]], "relaxed_in": "r²SCAN", "starting_structure": "a calculated one from the Materials Project"}, "values": {"unscreened_plasma_energy_of_free_electrons_eV": 3.46, "least_unscreened_plasma_energy_over_polarisations_eV": 3.02, "polarisation_of_plasmon_and_onset": "along c", "lowest_plasmon_eV": 10.46, "interband_onset_eV": null, "reflectance_percent": {"450 nm": 38, "550 nm": 53, "633 nm": 58, "650 nm": 58}, "permittivity_at_633_nm": {"ε1": -5.8, "ε2": 16}, "dip_in_reflectance": {"wavelength_nm": 460, "reflectance_percent": 38}, "interband_ε2": {"0.5 eV": 95, "0.75 eV": 49, "1 eV": 26, "1.25 eV": 18, "1.5 eV": 19, "2 eV": 15, "3 eV": 13, "5 eV": 7.1}, "plasmonic_quality_−ε1/ε2_at_633_nm": 0.37, "colour_CIELAB": {"L*": 77, "a*": 3, "b*": 14, "C*": 14}, "sunlight_absorbed_by_an_opaque_piece_percent": 42, "daylight_through_a_10_nm_film_percent": 36, "width_of_hyperbolic_range_eV": 0.0, "absorption_of_a_small_sphere_in_water_um2_per_um3": {"400 to 700 nm": 20, "700 to 1350 nm": 6.6}, "mean_interband_ε2_from_800_to_2500_nm": 36}, "ground_state": {"method": "r²SCAN", "program": "dft", "energy_above_hull_meV_per_atom": 0, "magnetic_order": "none"}, "notes_on_the_results": {"notes": ["The free electrons' plasma energy is 3.46 eV (3.0 across c and 4.2 along c). The plasmon is given for light polarised along c, where the crystal conducts best. That polarisation's ε₁ first rises through zero at 2.39 eV, but with an ε₂ of 8.2 that is too damped to count as a plasmon. The lowest zero that is sharp, or has little loss, is the plasmon at 10.46 eV.", "Up to 8 eV, the mean ε₂ of the transitions between bands has a local peak of 14 at 3.1 eV. For light polarised along c, the ε₂ of the transitions between bands is already over 1 at 0.3 eV, the lowest energy that is looked at, so no onset is given. A clear window, in which it stays under 1 just above the plasmon, is looked for only where the plasmon lies under 5 eV.", "At 633 nm, depending on the polarisation, it reflects 60% across c and 53% along c, a contrast of 7 points.", "Between 0.5 and 5 eV, a small sphere of it in water absorbs with its most prominent peak at 2.40 eV, where its cross-section for each volume is 27 μm² per μm³ and ε is −2.3 + 9.0i for the polarisation that absorbs most. By 5 eV that cross-section has risen further, to 74. The sphere's plasmon needs ε₁ near −3.5 and a small ε₂.", "From 2.39 eV to 2.54 eV, ε₁ is negative for one polarisation and positive for another, and that is the widest of several such stretches. But to count as hyperbolic it has to be larger in size than ε₂ in both, and no such range is 0.05 eV wide. Within that stretch it comes nearest at 2.46 eV, where ε is −1.2 + 8.8i across c and 1.2 + 8.5i along c.", "The remaining notes are on the crystal's structure and ground state.", "Learned potentials relaxed some other structures of this formula and put them higher, and DFT didn't calculate them, so one may still be lower."]}, "run_times": {"this_property": ["r²SCAN single point with independent-particle optics (9 atoms, 396 k-points, 111 empty bands): 83 min on 4 vCPUs (AMD EPYC)."]}}